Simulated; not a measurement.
{"formula": "GeSi", "crystal": "ordered SiGe", "space_group": "F-43m", "property": "how much a point defect lowers the lattice thermal conductivity", "of": {"defect": "Na on Si's site", "site": "4c (0.25, 0.25, 0.25)", "charge": 0, "unpaired_electrons": 1, "guest's_distance_from_that_site_in_r²SCAN_Å": 0.48, "masses_amu": {"Na": 23.0, "Si": 28.1}, "1e20_per_cm3_as_percent_of_the_atoms": 0.21}, "method": {"programs": "VASP 6.6.1, with our own scripts for the relaxations and force constants", "steps": ["The defect's spin and starting structure were taken from a separate search of ours in VASP, among several structures.", "The aim was to relax it in r²SCAN in supercells of 64 and 216 sites, and in HSE06 and PBEsol in 64, and to take its force constants from moving the nearby atoms by ±0.02 Å, for its scattering of phonons. The runs have a cutoff of 420 eV and one k-point, away from Γ, but for r²SCAN's relaxation in the small supercell, which has 4 symmetric ones."], "sites_in_the_supercells": {"small": 64, "large": 216}}, "no_result": "Set in the endless crystal, the defect's force constants in r²SCAN leave one distortion unstable, though the supercell showed no clear instability. So it lies too near an instability for harmonic scattering rates. By the symmetry of its structure in HSE06, some of the guest's principal stiffnesses should be equal, but they came out 21% apart. So the force constants that HSE06 takes from r²SCAN don't fit that structure, and no values are given. Relaxed in PBEsol with one k-point, it left r²SCAN's structure, so it was relaxed again with 4 symmetric ones. Relaxed in PBEsol, in the small supercell with 4 symmetric k-points, its highest filled level reaches the lowest empty one of that spin. Its vibrations would then mix those levels, which force constants don't describe.", "structure": {"host": {"cell_in_Å": {"r²SCAN": {"a": 5.553}, "HSE06": {"a": 5.546}, "PBEsol": {"a": 5.56}}, "sites_in_r²SCAN": [["Ge", "4a", 0.0, 0.0, 0.0], ["Si", "4c", 0.25, 0.25, 0.25]], "starting_structure": "a calculated one from the Materials Project"}, "the_guest's_place_in_r²SCAN_as_fractions_of_the_cell": [0.276, 0.305, 0.189], "nearby_atoms_in_r²SCAN_in_Å_from_the_guest_with_x_along_a_and_y_in_the_plane_of_a_and_b": [["Na", 0.0, 0.0, 0.0], ["Ge", 1.66, 1.49, -1.45], ["Ge", -1.66, -1.83, -1.14], ["Ge", -1.64, 1.15, 1.85], ["Ge", 1.23, -1.72, 1.75], ["Si", -0.17, 2.53, -2.5], ["Si", 2.7, -0.34, -2.5], ["Si", 2.7, 2.53, 0.37], ["Si", -2.94, -0.32, -2.44], ["Si", -2.94, 2.47, 0.36], ["Si", -0.15, -3.11, -2.45], ["Si", -0.16, 2.48, 3.14], ["Si", 2.61, -3.08, 0.37], ["Si", 2.62, -0.34, 3.11], ["Ge", -1.54, 1.07, -3.83], ["Ge", -1.54, 3.86, -1.03]]}, "run_times": ["r²SCAN relaxation in VASP, 9 runs (64 to 216 atoms): 1,470 to 5,092 s each on 32 vCPUs (AMD EPYC, Intel Xeon).", "r²SCAN relaxation in VASP, 3 runs (64 atoms): 189 to 1,537 s each on 16 vCPUs (AMD EPYC, Intel Xeon).", "r²SCAN force constants in VASP, 3 runs (64 atoms): 443 to 2,095 s each on 16 vCPUs (AMD EPYC, Intel Xeon).", "the change in the force constants, and the supercell's stability, 5 runs: 1 to 3 s each on 4 vCPUs (AMD EPYC, Intel Xeon).", "r²SCAN force constants in VASP, 16 runs (216 atoms): 1,530 to 3,809 s each on 32 vCPUs (AMD EPYC, Intel Xeon).", "the T-matrix, and the Boltzmann equation in phono3py, with no result: 27 s on 16 vCPUs (AMD EPYC).", "HSE06 relaxation in VASP (64 atoms): 831 s on 16 vCPUs (AMD EPYC).", "HSE06 single point, with the orbitals' phases, in VASP (64 atoms): 342 s on 16 vCPUs (Intel Xeon).", "HSE06 force constants in VASP, 4 runs (64 atoms): 1,005 to 1,395 s each on 16 vCPUs (AMD EPYC, Intel Xeon).", "the T-matrix, and the Boltzmann equation in phono3py: 314 s on 16 vCPUs (AMD EPYC).", "the scattering's phase shifts, for any resonances: 57 s on 16 vCPUs (AMD EPYC).", "PBEsol relaxation in VASP (64 atoms): 724 s on 16 vCPUs (Intel Xeon).", "PBEsol force constants in VASP (64 atoms): 1,288 s on 16 vCPUs (Intel Xeon).", "PBEsol relaxation in VASP, 2 runs (64 atoms): 397 to 552 s each on 32 vCPUs (AMD EPYC)."]}